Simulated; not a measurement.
{"formula": "Na2YbNb2O7", "space_group": "Imm2", "property": "plasma frequency and Fermi velocity", "method": {"name": "r²SCAN", "program": "The DFT code and BoltzTraP2 26.3.1", "known_error": "In our tests on 28 metals, its plasma frequencies missed the measured ones by 13% in the median and were mostly too high, most of all in the magnets Fe and FeSn, at 1.7 and 2.6 times the measured."}, "notes": ["BoltzTraP2 interpolated the bands from 12088 irreducible k-points. The sums over the Fermi surface are at 300 K, without spin–orbit coupling. The plasma frequency is Drude's, unscreened. All electrons are taken to have one mean free path λ, which isn't calculated. Correlations that make electrons heavier are left out.", "These are the figures of the magnetic order that is given, and can change much with that order.", "The remaining notes are on the crystal's structure and ground state.", "r²SCAN binds trivalent Yb too weakly, by about 0.6 eV for each Yb atom beyond its usual error, and divalent YbCl₂ by 0.4, in our tests against measurement. It also puts Yb's filled 4f levels too high, which narrows the gap of a compound of divalent Yb or closes it.", "Without a U, r²SCAN can turn an insulating oxide or halide with moments into a metal.", "r²SCAN can give a metal moments that are too large, or that the real one lacks, and can choose the wrong order."], "caution": "Some of these results are doubtful; see the notes after them.", "structure": {"cell": {"a": 3.969, "b": 19.319, "c": 4.096}, "sites": [["Na", "4d", 0, 0.2566, 0], ["Yb", "2a", 0, 0, 0.3966], ["Nb", "4d", 0, 0.3961, 0.4605], ["O", "2b", 0, 0.5, 0.5535], ["O", "4d", 0, 0.0896, -0.0174], ["O", "4d", 0, 0.2999, 0.5023], ["O", "4d", 0, 0.406, -0.0029]], "relaxed_in": "r²SCAN", "starting_structure": "a calculated one from the Alexandria database"}, "values": {"plasma_frequency_eV": 1.48, "rms_fermi_velocity_1e5_m_per_s": 1.31, "resistivity_times_mean_free_path_1e-16_ohm_m2": 69.9, "lowest_plasma_frequency_eV": 0.02, "highest_plasma_frequency_eV": 1.87, "resistivity_times_mean_free_path_along_best_axis_1e-16_ohm_m2": 44.2, "resistivity_times_mean_free_path_along_worst_axis_1e-16_ohm_m2": null, "spin_polarisation_of_current_percent": 17}, "ground_state": {"method": "r²SCAN", "program": "dft", "energy_above_hull_meV_per_atom": 77, "magnetic_order": "ferromagnetic", "kind_of_order_is_decided_in_this_method": false}, "notes_on_the_results": {"notes": ["The plasma frequency is 1.87 eV along c, 1.74 along a and 0.02 along b, with a root mean square of 1.48.", "The resistivity times λ is 44.2 × 10⁻¹⁶ Ω m² along a, 49.3 along c and over 100000 along b, with a harmonic mean of 69.9. A product of over 999 isn't given as a value, since it is only rough, and the k-mesh's noise can make it far too low.", "The mean plasma frequency is 1.13 eV for the majority spin and 0.95 eV for the minority spin, which add in squares. In these sums the two spins have 0.03 and 0.60 states per eV and atom, with root-mean-square velocities of 4.27 and 0.87 × 10⁵ m/s. With one relaxation time, the current's spin polarisation is 17%, in favour of the majority spin.", "A plasma frequency under 0.2 eV may be mostly the k-mesh's noise.", "The remaining notes are on the crystal's structure and ground state.", "The crystal's relaxation moved far from the starting structure.", "The magnetic order is undecided, since the lowest states are too close to rank with confidence.", "Spin–orbit coupling takes the ground state's density of states at the Fermi level from 0.45 to 0.77 per eV per atom. So large a change may come from a sharp peak, and is then unreliable.", "Spin–orbit coupling takes the ground state's largest spin moment from 0.28 to 0.18 μB."]}, "run_times": {"this_property": ["r²SCAN single point with band energies, 25 runs (12 atoms, 800 k-points, spin-polarised): from 29 s (bands at 229 k-points) to 2.2 min (bands at 1,099 k-points) on 16 vCPUs, summing to 29 min.", "BoltzTraP2, band interpolation and Boltzmann transport, 4 runs (12 atoms, 8 bands): from 5 s (229 irreducible k-points) to 18 s (1,533 irreducible k-points) on 4 vCPUs (Intel Xeon), summing to 35 s.", "BoltzTraP2, band interpolation and Boltzmann transport, 2 runs (12 atoms, 8 bands): 51 s (4,293 irreducible k-points) and 7.3 min (12,088 irreducible k-points) on 32 vCPUs.", "Together these used 12 vCPU-hours."]}}